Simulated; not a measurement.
{"formula": "ZnS", "space_group": "P6_3mc", "property": "the elastic constants, and the bulk, shear and Young's moduli", "method": {"name": "small strains, starting from the crystal as relaxed in AM05", "program": "VASP 6.6.1", "run_in": "AM05", "as_run": ["VASP strained the relaxed crystal, in AM05."], "in_general": "The cell is strained slightly along each independent direction, its atoms are relaxed, and the elastic constants are read from the stresses, in the ground state's own method and magnetic order. The moduli are Hill's means for a dense polycrystal at 0 K. They say how a perfect crystal gives at first, and nothing of when it yields or breaks. Our DFT code, VASP or ABINIT gives the forces and stresses, and our own scripts fit the constants to them. Outside our DFT code they also relax the atoms, and they correct VASP's stress for its cutoff."}, "notes": ["VASP strained the relaxed crystal, in AM05."], "structure": {"cell": {"a": 3.794, "c": 6.217}, "sites": [["Zn", "2b", "1/3", "2/3", 0], ["S", "2b", "1/3", "2/3", 0.3745]], "relaxed_in": "AM05", "starting_structure": "a measured one from the Crystallography Open Database"}, "values": {"bulk_modulus_in_GPa": 75, "shear_modulus_in_GPa": 35, "Young's_modulus_in_GPa": 91}, "notes_on_the_results": {"notes": ["Elastic constants in GPa (atoms relaxed under strains of about 1%, x along a and y in the plane of a and b): C₁₁ = 124, C₁₂ = 55.7, C₁₃ = 42.4, C₃₃ = 146, C₄₄ = 29.4.", "A polycrystal, by Hill's mean: bulk modulus 75.1 GPa, shear modulus 34.9 GPa, Young's modulus 90.7 GPa, Poisson's ratio 0.30."]}, "run_times": {"this_calculation": ["The learned potential PET-OMat, finite-difference Hessian to precondition DFT's relaxation, 4 runs (4 atoms): 9 to 10 s each on 4 vCPUs (Intel Xeon), summing to 39 s.", "VASP, AM05 relaxation in a fixed cell for the elastic constants, 4 runs (4 atoms, 320 k-points): from 19 s (2 steps) to 42 s (3 steps) on 16 vCPUs, summing to 2.1 min.", "Together these used 36 vCPU-minutes."]}}